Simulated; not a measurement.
{"defect": "interstitial H", "place": "1.8 Å from the electrode's outer plane at interface 1", "stack": "monoclinic HfO₂(001) between TaN(001) electrodes", "series": ["Interstitial H, in a stack of monoclinic HfO₂(001) between TaN(001) electrodes, by its depth", "Interstitials at interface 1, in a stack of monoclinic HfO₂(001) between TaN(001) electrodes, by the element", "Interstitial H at the interface, for monoclinic HfO₂ between electrodes, by the electrode"], "model": "The clean cell has 310 atoms and an area of 132 Å², with sides of 11.5 and 11.6 Å. It repeats the electrode and the oxide with no vacuum, so it's a shorted capacitor with two interfaces, whose outer planes of metal are 19.0 Å apart. The electrode is 5 atomic planes of stoichiometric rock-salt TaN(001). It's strained by +3.4% and +2.0% in the plane, to fit the oxide, which has r²SCAN's lattice. The oxide has its exact formula, with no further oxygen for the electrode. From interface 1 to 2, its planes of 10 cations have 12, 18, 20, 20, 20, 19 and 11 O atoms before, between and after them. The electrode has drawn O outwards, so that the oxide's outer layers are rebuilt and have O vacancies of their own. The learned potential PET-MAD annealed its faces from 2200 K, with springs that kept the electrode whole and the layers from mixing. r²SCAN took the lowest of 2 such stacks, tried 28 local disturbances on it (none of the last round lowered it by over 0.06 eV), and relaxed its atoms and period. It is one model, and a real interface has many structures. ", "method": "Plane-wave PAW DFT, with waves that fade out about a cutoff of 510 eV and end at 561, a shifted 2×2×1 k-mesh and 0.2 eV of Gaussian smearing, extrapolated to none. The meta-GGA r²SCAN relaxed all the atoms. The screened hybrid HSE06, the meta-GGA LAK and the GGA PBEsol are single points on its structures. Each functional's last run had a search for lower electronic states, and a free spin unless a note says otherwise. A hybrid gives the oxide the widest gap of these, and is the least suited to the metal. The learned potential PET-MAD tried it in 14 voids of this region, and relaxed 23 more starts around the best. r²SCAN relaxed 3 of the resulting forms. Before r²SCAN's lowest form was chosen, another learned potential relaxed 64 distortions of the best so far, and r²SCAN relaxed 3 of the new forms that it gave. The lattice is the clean stack's. Every formation energy includes r²SCAN's step to a 4×4×1 mesh, which is −0.02 eV. The oxide's band edges are its bulk's in the same functional, lined up by the potential at its inner atoms. The cell is neutral, so any charge on the defect comes from the electrodes, whose Fermi level sets it. Every value is for this cell's 7.5 × 10¹³ defects per cm², with no correction to a lone defect. Inside the oxide that density favours smaller charges, lowers a positive defect's levels and raises a negative one's. No value has vibrations or temperature.", "known_errors": "Against 10 measured barriers for electrons, in stacks with stoichiometric interfaces, HSE06 was 1.34 eV off on average (42% of their size), mostly too low. That failed our check, as it did no better between like cases than predicting no change. Against 8 measured barriers for electrons, in stacks with oxidised interfaces, HSE06 was 0.80 eV off on average (25% of their size), mostly too low. That failed our check, as it did no better between like cases than predicting no change. A defect's shift of the barrier had the measured sign in 9 of 9 cases in HSE06, as a median over sites, though 7 of those medians were under 0.1 eV. No formation energy or size of a shift was checked. Where this model's barriers differ from a real gate's, a defect inside the oxide can take another charge there, and its energy differs by about its charge times that. In r²SCAN, doubling the cell's area (at one k-point) lowered the formation energies of charged defects inside the oxide by 0.07 to 0.21 eV in HfO₂ (four cases, averaging 3.5% of their mean size) and by 0.4 to 0.5 eV in SiO₂ (three, 23%). It moved two in amorphous Al₂O₃ by −0.1 and +0.7 eV, the second of which had rebuilt the small cell's glass, and two at an interface by up to 0.06 eV. A harder search, from other random starts, agreed within 0.02 eV in 22 of 23 sampled cases, and lowered one O vacancy in a glass by 1.4 eV (23%). Both used only PET-MAD. Further starts from another learned potential lowered 5 of 50 cases by over 0.1 eV, by a median of 0.4 eV (19%) and up to 4.8, and the method says whether this case had those. No search annealed, so a lower form can still be missed, above all in a glass.", "notes": ["The clean oxide has filled states of its own in its gap, 0.5 eV under the Fermi level in r²SCAN."], "conventions": "A formation energy exchanges atoms with H₂ molecules. Edges and peaks count from the Fermi level, and the near atoms' places from the defect, with z rising through the oxide from interface 1 to 2. The barrier runs from the Fermi level to the oxide's conduction edge. The bands' shift fades towards a far electrode because the two are shorted. The barrier's shift follows that of the bands back to the nearer interface, and a positive one raises the electrode's effective work function. A peak is one in the density of Kohn–Sham states on the oxide's atoms near the defect, between −5 and +2.8 eV, and isn't a charge transition level. An orbital of both spins that lay wholly on those atoms would count as two states.", "shift_of_that_barrier_eV": {"PBEsol": 0.0}, "agreement_of_the_functionals": {"formation_energy": "the same sign in all, with a spread of 0.21 eV, or 24% of its mean size", "shift_of_the_barrier": "within 0.02 eV of zero in some, with a spread of 0.04 eV"}, "relaxed_structure": {"r²SCAN": {"bonds_angstrom": {"H311": {"Ta123": 1.91, "Hf150": 1.97, "Hf144": 2.3}}, "new_bonds_between_host_atoms_angstrom": {"N105–Hf145": 2.15}, "broken_bonds_angstrom": {"Ta81–N105": 3.08, "Hf145–O169": 3.01}, "largest_move_of_a_host_atom_angstrom": {"within 5 Å": 0.7, "beyond": 0.36}, "near_atoms_angstrom": {"H311": [0.0, 0.0, 0.0], "Ta123": [-0.11, -0.57, -1.82], "Hf150": [-1.43, 0.1, 1.36], "Hf144": [2.07, 0.69, 0.71], "O159": [0.66, 0.32, 2.19], "N111": [1.94, 0.22, -1.67], "N105": [0.36, -2.53, -0.8], "N112": [-0.45, 1.88, -1.96], "O140": [-2.24, 1.65, 0.27], "O134": [1.47, 2.52, 0.12], "N120": [-2.33, -0.77, -1.68], "O138": [2.81, -1.23, 0.25], "O165": [-1.79, 2.5], "Ta116": [1.59, 2.41, -1.92], "Ta130": [2.34, -2.0, -1.77], "Ta124": [-2.58, 1.67, -1.83], "O170": [-1.66, 1.14, 3.04]}}}, "other_minima_without_the_electronic_search": {"r²SCAN": [{"eV_higher": 0.27, "bonded_to": "two Hf and one Ta"}, {"eV_higher": 0.32, "bonded_to": "two Hf and one Ta"}]}, "electrons": {"HSE06": {"oxide_edges_nearest_the_defect_in_the_clean_stack_eV": {"valence": -4.72}, "those_edges_as_the_layer_of_defects_shifts_them_eV": {"valence": -4.72}, "peaks_that_it_adds_in_that_gap": "none found", "bader_electrons_gained_by_the_electrode": -0.16, "bader_charges": {"H311": -0.62, "Ta123": 1.82, "Hf150": 2.69, "Hf144": 2.7}, "their_changes_from_the_clean_stack": {"Ta123": 0.29, "Hf150": 0.25, "Hf144": 0.19}, "spin_on_the_near_atoms_muB": 0.0, "shift_of_the_oxide's_bands_eV_by_distance_from_that_interface": {"4 Å": 0.0, "7 Å": 0.01, "10 Å": 0.01, "12 Å": 0.0, "15 Å": -0.01}}, "LAK": {"oxide_edges_nearest_the_defect_in_the_clean_stack_eV": {"valence": -4.11, "conduction": 0.7}, "those_edges_as_the_layer_of_defects_shifts_them_eV": {"valence": -4.09, "conduction": 0.71}, "peaks_that_it_adds_in_that_gap": "none found", "bader_electrons_gained_by_the_electrode": -0.19, "bader_charges": {"H311": -0.66, "Ta123": 1.89, "Hf150": 2.69, "Hf144": 2.7}, "their_changes_from_the_clean_stack": {"Ta123": 0.32, "Hf150": 0.26, "Hf144": 0.18}, "spin_on_the_near_atoms_muB": 0.01, "shift_of_the_oxide's_bands_eV_by_distance_from_that_interface": {"4 Å": 0.01, "7 Å": 0.02, "10 Å": 0.02, "12 Å": 0.0, "15 Å": -0.01}}, "r²SCAN": {"oxide_edges_nearest_the_defect_in_the_clean_stack_eV": {"valence": -3.93}, "those_edges_as_the_layer_of_defects_shifts_them_eV": {"valence": -3.93}, "peaks_that_it_adds_in_that_gap": "none found", "bader_electrons_gained_by_the_electrode": -0.15, "bader_charges": {"H311": -0.63, "Ta123": 1.8, "Hf150": 2.64, "Hf144": 2.65}, "their_changes_from_the_clean_stack": {"Ta123": 0.28, "Hf150": 0.26, "Hf144": 0.19}, "spin_on_the_near_atoms_muB": 0.0, "shift_of_the_oxide's_bands_eV_by_distance_from_that_interface": {"4 Å": 0.0, "7 Å": 0.01, "10 Å": 0.01, "12 Å": 0.0, "15 Å": -0.01}}, "PBEsol": {"oxide_edges_nearest_the_defect_in_the_clean_stack_eV": {"valence": -3.5}, "those_edges_as_the_layer_of_defects_shifts_them_eV": {"valence": -3.52, "conduction": 0.45}, "peaks_that_it_adds_in_that_gap": "none found", "bader_electrons_gained_by_the_electrode": -0.11, "bader_charges": {"H311": -0.58, "Ta123": 1.68, "Hf150": 2.52, "Hf144": 2.53}, "their_changes_from_the_clean_stack": {"Ta123": 0.24, "Hf150": 0.23, "Hf144": 0.19}, "spin_on_the_near_atoms_muB": 0.0, "shift_of_the_oxide's_bands_eV_by_distance_from_that_interface": {"4 Å": -0.02, "7 Å": 0.0, "10 Å": -0.01, "12 Å": -0.01, "15 Å": -0.02}}}, "run_times": ["survey of an interstitial's places with the learned potential PET-MAD (311 atoms): 328 s on 16 vCPUs (AMD EPYC).", "search of the defect's forms with the learned potential PET-MAD (311 atoms): 688 s on 16 vCPUs (AMD EPYC).", "relaxation with r²SCAN (310 atoms): 14 s on one H200.", "single point with r²SCAN, 4 runs (310 to 311 atoms): 574 to 3,835 s each on 32 vCPUs (AMD EPYC, Intel Xeon).", "relaxation with r²SCAN, 7 runs (310 to 311 atoms): 385 to 1,908 s each on 32 vCPUs (AMD EPYC, Intel Xeon).", "relaxations with a learned potential, and not DFT (311 atoms): 15 s on one shared H100.", "single point with HSE06, 2 runs (310 to 311 atoms): 318 to 462 s each on one H200.", "single point with LAK, 2 runs (310 to 311 atoms): 2,741 to 3,468 s each on 32 vCPUs (AMD EPYC).", "single point with PBEsol, 2 runs (310 to 311 atoms): 1,035 to 1,284 s each on 32 vCPUs (AMD EPYC)."]}